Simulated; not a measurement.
{"formula": "PbAlO(BO3)", "space_group": "Pnma", "property": "relaxed structure and ground state", "method": {"name": "r²SCAN+rVV10", "program": "dft", "spin_orbit_shift_from": {"band gap": "r²SCAN+rVV10+SOC", "formation energy": "r²SCAN+rVV10+SOC"}, "in_general": "The crystal is relaxed with density functional theory in a plane-wave PAW code, using r²SCAN+rVV10, with spin. That is r²SCAN, a meta-GGA functional, with the nonlocal rVV10 term for dispersion forces. DFT starts from a learned potential's guess (PET-MAD or PET-OMat) where that lies near the starting structure, and from the starting structure too where the guess goes far. A few collinear magnetic orders are tried wherever a moment survives, and the relaxation keeps the starting symmetry unless such an order lowers it. All this is at 0 K, for perfectly ordered crystals, without zero-point energy, spin–orbit coupling or a Hubbard U."}, "structure": {"cell": {"a": 6.913, "b": 5.727, "c": 8.059}, "sites": [["Pb", "4c", 0.0596, 0.25, 0.3625], ["Al", "4a", 0, 0, 0], ["B", "4c", 0.2715, 0.25, 0.7577], ["O", "4c", 0.1663, 0.25, 0.9027], ["O", "4c", 0.3985, 0.25, 0.3897], ["O", "8d", 0.1733, 0.5427, 0.1846]], "relaxed_in": "r²SCAN+rVV10", "starting_structure": "a measured one from the Crystallography Open Database", "before_relaxation": {"space_group": "Pnma", "cell": {"a": 6.921, "b": 5.713, "c": 8.021}, "sites": [["Pb", "4c", 0.0623, 0.25, 0.3619], ["Al", "4a", 0, 0, 0], ["B", "4c", 0.2701, 0.25, 0.7585], ["O", "4c", 0.1669, 0.25, 0.9039], ["O", "4c", 0.4002, 0.25, 0.3885], ["O", "8d", 0.1722, 0.5436, 0.1844]]}}, "values": {"volume_Å3_per_atom": 11.39, "density_g_per_cm3": 6.43, "formation_energy_eV_per_atom": -2.577, "cohesive_energy_eV_per_atom": 6.08, "band_gap_eV": 3.25, "least_direct_gap_eV": 3.35, "formation_energy_with_spin_orbit_eV_per_atom": -2.538, "band_gap_with_spin_orbit_eV": 3.08, "magnetic_order": "none"}, "measured": ["Measured at an unlisted temperature: a = 6.921 Å, b = 5.713 Å and c = 8.021 Å (Park et al., Solid State Sciences 5, 565, 2003; COD 1533961). The relaxed volume is 0.6% larger. In the measured cell, the relaxed fractional coordinates put every atom within 0.02 Å of its measured place."], "notes_on_the_results": {"notes": ["Relaxed PbAlO(BO₃): space group Pnma, 28 atoms in the primitive cell, 11.39 Å³ per atom, 6.43 g/cm³", "Neighbours: Pb has 4 O (1 at 2.32, 2 at 2.34 and 1 at 2.35 Å) [PbO₄, all to one side, with angles of 68, 74, 91 and 124°]. Al has 6 O (2 at 1.83, 2 at 1.93 and 2 at 2.00 Å) [AlO₆ octahedron, angles 81 to 99°]. B has 3 O at 1.38 Å. O1 has 1 B at 1.38 Å and 2 Al at 2.00 Å. O2 has 2 Al at 1.83 Å (103° apart) and 2 Pb at 2.32 and 2.35 Å. O3 has 1 B at 1.38 Å, 1 Al at 1.93 Å (B–O–Al 128°) and 1 Pb at 2.34 Å. The shortest Al–Al distance is 2.86 Å, Pb–Al 3.28 Å and Pb–Pb 3.71 Å.", "Formation energy: −2.577 eV per atom, from fcc Pb (space group Fm-3m), fcc Al (space group Fm-3m), α-rhombohedral B (space group R-3m) and O₂ molecules.", "Magnetism: no moments survive from a start with parallel spins.", "Band gap (r²SCAN+rVV10): 3.25 eV, indirect, from Γ to a point near k = (0, 0.23, 0.25). The least direct gap is 3.35 eV, at a point near k = (0, 0.07, 0). Here k is in the reciprocal axes of the conventional cell.", "Band gap in r²SCAN+rVV10, with spin–orbit coupling: 3.08 eV, against 3.25 eV without it. With it the least direct gap is 3.12 eV.", "In r²SCAN+rVV10 the coupling raises the formation energy by 0.039 eV per atom, to −2.538."]}, "run_times": {"this_calculation": ["r²SCAN+rVV10 single point, 2 runs (28 atoms): 6 s (120 k-points) and 9 s (36 k-points, spin-polarised) on 16 vCPUs (AMD EPYC).", "r²SCAN+rVV10 single point (28 atoms, 24 k-points): 8 s on 4 vCPUs (AMD EPYC).", "r²SCAN+rVV10 relaxation (28 atoms, 36 k-points, 6 steps): 11 s on 16 vCPUs (Intel Xeon).", "r²SCAN+rVV10 single point with band energies, 3 runs (28 atoms, 36 k-points): from 5 s (bands at 25 k-points) to 17 s (bands at 21 k-points) on 16 vCPUs, summing to 31 s.", "r²SCAN+rVV10+SOC single point with band energies, 2 runs (28 atoms, 24 k-points): 17 s (bands at 16 k-points) and 28 s (with a search for the band edges over many further k-points) on 16 vCPUs.", "Together these used 28 vCPU-minutes."]}}